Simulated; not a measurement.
{"formula": "Ba2Ag2Te3", "space_group": "C2/m", "property": "relaxed structure and formation energy", "method": {"name": "r²SCAN+rVV10", "program": "dft", "known_error": "On compounds with a large volume per atom in our tests, it missed measured formation enthalpies by 0.06 eV per atom and volumes by 1.7% on average. Its competing phases and elements may have used any of our builds. Put on one zero, their energies agreed within 0.13 meV per atom in nine of ten, but about one magnetic run in fifty ended in another state."}, "notes": ["A learned potential took the relaxation's first steps, and DFT finished it. No distortion of lower symmetry was looked for, except any that an order of spins or orbitals brings, so the crystal may be unstable against one.", "The values with spin–orbit coupling rest on a further run, with no atom moved. All the others leave it out.", "The hull is built from a list of measured and predicted phases of these elements, in the same method. Most of those were relaxed by a learned potential and then loosely by DFT, which in a few left the potential's cell as it was.", "In our tests the cohesive energies of 22 transition metals missed by 0.4 eV per atom on average, and a compound carries its elements' errors in proportion.", "A label such as Ag1 counts that element's sites, in the structure's order.", "The formation energy is relative to fcc Ag, bcc Ba and trigonal Te.", "Our list of phases has no other structure of this formula, so none was compared.", "r²SCAN+rVV10 puts Cu's and Ag's filled d levels too high, so such a compound's gap is typically 0.6 to 1.1 eV too narrow, and can close.", "With spin–orbit coupling a gap in r²SCAN+rVV10 is usually too narrow, so it needn't be nearer the real one than the gap without."], "values": {"formation_energy_eV_per_atom": -1.227, "energy_above_hull_meV_per_atom": 32, "cohesive_energy_eV_per_atom": 3.84, "band_gap_eV": 1.53, "gap_is_direct": false, "least_direct_gap_eV": 1.66, "density_g_per_cm3": 6.27, "volume_Å3_per_atom": 33.04, "magnetic_order": "none", "formation_energy_with_spin_orbit_eV_per_atom": -1.22, "band_gap_with_spin_orbit_eV": 1.37, "least_direct_gap_with_spin_orbit_eV": 1.53, "dimensions_of_bonding": 3, "is_polar": false, "nearest_neighbours_Å": {"Ag–Te": 2.87, "Ba–Te": 3.4}, "neighbours": {"Ag1": "4 Te (2 at 2.87, 1 at 2.88 and 1 at 2.95 Å) and 2 Ag at 3.12 Å [AgTe₄ tetrahedron, angles 101 to 115°]", "Ag2": "4 Te (2 at 2.89 and 2 at 2.90 Å), 2 Ag at 3.12 Å and 1 Ba at 3.73 Å [AgTe₄ tetrahedron, angles 91 to 115°]", "Ba1": "6 Te at 3.40 to 3.49 Å [BaTe₆ octahedron, angles 86 to 96°]", "Ba2": "7 Te at 3.49 to 3.72 Å and 1 Ag at 3.73 Å", "Te1": "1 Ag at 2.88 Å and 6 Ba (2 at 3.40, 2 at 3.57 and 2 at 3.72 Å)", "Te2": "3 Ag (2 at 2.89 and 1 at 2.95 Å) and 4 Ba (1 at 3.43, 2 at 3.49 and 1 at 3.63 Å)", "Te3": "4 Ag (2 at 2.87 and 2 at 2.90 Å) and 3 Ba (2 at 3.41 and 1 at 3.49 Å)"}, "lowest_mixture_of_other_formulas": [{"formula": "BaAg2Te2", "space_group": "Pnma", "share_of_atoms": 0.714, "formation_energy_eV_per_atom": -0.917, "structure_is_from": "the Materials Project"}, {"formula": "BaTe", "space_group": "Fm-3m", "share_of_atoms": 0.286, "formation_energy_eV_per_atom": -2.114, "structure_is_from": "the Materials Project"}], "energy_above_that_mixture_meV_per_atom": 32}, "structure": {"cell": {"a": 17.204, "b": 4.632, "c": 13.593, "beta": 121.32}, "sites": [["Ag", "4i", 0.0344, 0, 0.3298], ["Ag", "4i", 0.4115, 0, 0.3265], ["Ba", "4i", 0.2612, 0, 0.6545], ["Ba", "4i", 0.4036, 0, 0.0472], ["Te", "4i", 0.0887, 0, 0.1617], ["Te", "4i", 0.1653, 0, 0.821], ["Te", "4i", 0.3921, 0, 0.5261]], "relaxed_in": "r²SCAN+rVV10", "before_relaxation": {"source": "a calculated one from the Alexandria database", "space_group": "C2/m", "cell": {"a": 17.443, "b": 4.699, "c": 13.796, "beta": 121.69}, "sites": [["Ag", "4i", 0.039, 0, 0.3303], ["Ag", "4i", 0.4103, 0, 0.327], ["Ba", "4i", 0.2619, 0, 0.6552], ["Ba", "4i", 0.4038, 0, 0.0496], ["Te", "4i", 0.088, 0, 0.1602], ["Te", "4i", 0.1639, 0, 0.8189], ["Te", "4i", 0.3921, 0, 0.5264]]}}, "notes_on_the_results": {"notes": ["Through its 4 Te, Ag1 shares edges with 2 Ag and 5 Ba, and corners with 4 Ag (Ag–Te–Ag 108 to 115°) and 6 Ba. Through its 4 Te, Ag2 shares edges with 3 Ag and 3 Ba, and corners with 4 Ag (Ag–Te–Ag 106 to 115°) and 8 Ba. Through its 6 Te, Ba1 shares a face with 1 Ba, edges with 5 Ag and 5 Ba, and corners with 7 Ag and 6 Ba (Ba–Te–Ba 132 to 158°). Through its 7 Te, Ba2 shares faces with 4 Ba, edges with 3 Ag and 5 Ba, and corners with 7 Ag and 6 Ba.", "The relaxed crystal is itself among the listed phases, one from Alexandria.", "No moments survive from a start with parallel spins.", "The band gap is indirect, from Γ to the zone-boundary point k = (0, 0, 0.5). At their nearest, the two edges' k-points lie 0.27 Å⁻¹ apart. The least direct gap lies at a point near k = (0.2, 0, 0.28). Here k is in the reciprocal axes of the conventional cell."]}, "run_times": {"relaxation_and_ground_state": ["The learned potential PET-MAD, first guess at the structure, which DFT may not use (14 atoms): 12 s on 4 vCPUs (AMD EPYC).", "r²SCAN+rVV10 single point, 2 runs (14 atoms): 17 s (24 k-points) and 21 s (20 k-points, spin-polarised) on 4 vCPUs (AMD EPYC).", "r²SCAN+rVV10 single point (14 atoms, 108 k-points): 16 s on 16 vCPUs (AMD EPYC).", "r²SCAN+rVV10 relaxation (14 atoms, 20 k-points, 5 steps): 16 s on 16 vCPUs (AMD EPYC).", "r²SCAN+rVV10 single point with band energies, 3 runs (14 atoms, 20 k-points): from 11 s (bands at 22 k-points) to 21 s (bands at 62 k-points) on 16 vCPUs (AMD EPYC), summing to 44 s.", "r²SCAN+rVV10+SOC single point with band energies, 2 runs (14 atoms, 24 k-points): 20 s (bands at 11 k-points) and 29 s (with a search for the band edges over many further k-points) on 16 vCPUs (AMD EPYC).", "Together these used 37 vCPU-minutes."]}}